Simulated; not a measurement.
{"material": "amorphous BaCaO₂ on GaN", "family": "amorphous insulators on GaN and silicon carbide", "design": {"channel": "GaN", "host": "Ca", "guest": "Ba", "share": 0.5, "nitrogen": 0}, "what": "one periodic stack of partly crystallised BaCaO₂ and GaN(0001), with two interfaces", "formula": "Ba26Ca26Ga120H18N120O61", "method": "Quenched from the melt with the learned potential PET-MAD, and partly relaxed in r²SCAN with the channel's inner planes held. The barriers use this stack's line-up, HSE06 edges for the channel, and dielectric-dependent PBE0 edges for the vibrating glass. The channel is two mirrored halves, whose backs are capped with hydrogen and face each other across a gap.", "check_against_measurements": {"summary": "Barriers for holes were compared with 18 photoemission values from three groups, mostly of simple oxides on GaN. A change of insulator within one group's values was 0.63 eV off, against 1.03 eV for predicting no change, but among the metal oxides alone it was hardly better than predicting no change. Barriers for electrons failed the same check (1.6 eV off, no better than no change), and oxynitrides, the interface's own dipole and the other properties are unchecked.", "properties": {"barrier for holes": {"bar": "missed, with an error in a change of 0.63 eV, where 0.5 was allowed and predicting no change gives 1.03", "least_change_taken_as_resolved": "0.65 eV"}}, "failed": {"barrier for electrons": "an error in a change of 1.63 eV, against a bar of 0.50 and 1.60 for predicting no change"}}, "known_limit": "Against 12 measured cases on GaN and SiC, ten of this method's conduction edges were within about 0.8 eV, as often high as low. MgO's was about 3 eV too low, and that of an oxide of Al and Ti 1.5 eV too high. So a change in the barrier for electrons between insulators was no better than predicting none.", "caveats": ["By our own rule, a cell is partly crystallised if its cations' strongest Bragg peak is over half a perfect crystal's. Glassy ones have 0.15 to 0.4 of it, and some lie between.", "The hybrid's gaps of these glasses can miss those of real films by about 2 eV either way. Silica's is 9.9 eV against a measured 8.9 (Afanas'ev and Stesmans, 2000), and MgO's barriers on GaN are 2.3 eV for holes and 0.1 for electrons, against a measured 1.2 and 2.8 (Supardan and colleagues, 2019)."], "quench_ps": 13.8, "partly_crystallised": true, "strongest_bragg_peak_of_the_cations": 0.535, "barriers_ev": {"electrons": 1.265, "holes": -0.362}, "r2scan_gap_at_one_k_point_ev": 1.083, "largest_force_left_ev_angstrom": 0.267, "structure_from_learned_potential": {"lattice_angstrom": [[9.567, 5.524, 0.0], [-9.567, 5.524, 0.0], [0.0, 0.0, 54.13]], "sites_fractional": [["Ga", 0.0163, 0.5032, 0.5151], ["Ga", 0.1491, 0.8261, 0.5181], ["Ga", 0.999, 0.0106, 0.5101], ["Ga", 0.1679, 0.3554, 0.5167], ["Ga", 0.3204, 0.6533, 0.5159], ["Ga", 0.3286, 0.167, 0.522], ["Ga", 0.5042, 0.5027, 0.5199], ["Ga", 0.6798, 0.8319, 0.522], ["Ga", 0.4967, 0.9967, 0.5219], ["Ga", 0.6678, 0.3392, 0.5206], ["Ga", 0.8602, 0.6739, 0.5159], ["Ga", 0.8313, 0.174, 0.52], ["N", 0.1696, 0.6772, 0.5042], ["N", 0.3252, 0.9958, 0.5094], ["N", 0.1678, 0.1803, 0.508], ["N", 0.343, 0.5019, 0.5047], ["N", 0.5006, 0.8254, 0.5101], ["N", 0.4972, 0.3315, 0.5079], ["N", 0.6809, 0.6664, 0.508], ["N", 0.8283, 0.0048, 0.5067], ["N", 0.661, 0.1667, 0.5082], ["N", 0.8416, 0.4978, 0.5065], ["N", 0.0039, 0.8485, 0.5031], ["N", 0.9948, 0.3293, 0.5044], ["Ga", 0.1672, 0.6684, 0.4687], ["Ga", 0.333, 0.9998, 0.4719], ["Ga", 0.1706, 0.171, 0.47], ["Ga", 0.3356, 0.5002, 0.4693], ["Ga", 0.5009, 0.8333, 0.4718], ["Ga", 0.4999, 0.3332, 0.4715], ["Ga", 0.6677, 0.6666, 0.4712], ["Ga", 0.8293, 0.0004, 0.4698], ["Ga", 0.6655, 0.167, 0.4716], ["Ga", 0.8328, 0.4979, 0.4701], ["Ga", 0.0006, 0.8334, 0.4679], ["Ga", 0.9985, 0.3316, 0.4691], ["N", 0.0, 0.5, 0.4585], ["N", 0.1667, 0.8333, 0.4585], ["N", 0.0, 0.0, 0.4585], ["N", 0.1667, 0.3333, 0.4585], ["N", 0.3333, 0.6667, 0.4585], ["N", 0.3333, 0.1667, 0.4585], ["N", 0.5, 0.5, 0.4585], ["N", 0.6667, 0.8333, 0.4585], ["N", 0.5, 0.0, 0.4585], ["N", 0.6667, 0.3333, 0.4585], ["N", 0.8333, 0.6667, 0.4585], ["N", 0.8333, 0.1667, 0.4585], ["Ga", 0.0, 0.5, 0.4224], ["Ga", 0.1667, 0.8333, 0.4224], ["Ga", 0.0, 0.0, 0.4224], ["Ga", 0.1667, 0.3333, 0.4224], ["Ga", 0.3333, 0.6667, 0.4224], ["Ga", 0.3333, 0.1667, 0.4224], ["Ga", 0.5, 0.5, 0.4224], ["Ga", 0.6667, 0.8333, 0.4224], ["Ga", 0.5, 0.0, 0.4224], ["Ga", 0.6667, 0.3333, 0.4224], ["Ga", 0.8333, 0.6667, 0.4224], ["Ga", 0.8333, 0.1667, 0.4224], ["N", 0.1667, 0.6667, 0.4105], ["N", 0.3333, 1.0, 0.4105], ["N", 0.1667, 0.1667, 0.4105], ["N", 0.3333, 0.5, 0.4105], ["N", 0.5, 0.8333, 0.4105], ["N", 0.5, 0.3333, 0.4105], ["N", 0.6667, 0.6667, 0.4105], ["N", 0.8333, 1.0, 0.4105], ["N", 0.6667, 0.1667, 0.4105], ["N", 0.8333, 0.5, 0.4105], ["N", 0.0, 0.8333, 0.4105], ["N", 1.0, 0.3333, 0.4105], ["Ga", 0.1667, 0.6667, 0.3744], ["Ga", 0.3333, 1.0, 0.3744], ["Ga", 0.1667, 0.1667, 0.3744], ["Ga", 0.3333, 0.5, 0.3744], ["Ga", 0.5, 0.8333, 0.3744], ["Ga", 0.5, 0.3333, 0.3744], ["Ga", 0.6667, 0.6667, 0.3744], ["Ga", 0.8333, 1.0, 0.3744], ["Ga", 0.6667, 0.1667, 0.3744], ["Ga", 0.8333, 0.5, 0.3744], ["Ga", 0.0, 0.8333, 0.3744], ["Ga", 1.0, 0.3333, 0.3744], ["N", 0.0, 0.5, 0.3626], ["N", 0.1667, 0.8333, 0.3626], ["N", 0.0, 0.0, 0.3626], ["N", 0.1667, 0.3333, 0.3626], ["N", 0.3333, 0.6667, 0.3626], ["N", 0.3333, 0.1667, 0.3626], ["N", 0.5, 0.5, 0.3626], ["N", 0.6667, 0.8333, 0.3626], ["N", 0.5, 0.0, 0.3626], ["N", 0.6667, 0.3333, 0.3626], ["N", 0.8333, 0.6667, 0.3626], ["N", 0.8333, 0.1667, 0.3626], ["Ga", 0.0, 0.5, 0.3264], ["Ga", 0.1667, 0.8333, 0.3264], ["Ga", 0.0, 0.0, 0.3264], ["Ga", 0.1667, 0.3333, 0.3264], ["Ga", 0.3333, 0.6667, 0.3264], ["Ga", 0.3333, 0.1667, 0.3264], ["Ga", 0.5, 0.5, 0.3264], ["Ga", 0.6667, 0.8333, 0.3264], ["Ga", 0.5, 0.0, 0.3264], ["Ga", 0.6667, 0.3333, 0.3264], ["Ga", 0.8333, 0.6667, 0.3264], ["Ga", 0.8333, 0.1667, 0.3264], ["N", 0.1667, 0.6667, 0.3146], ["N", 0.3333, 1.0, 0.3146], ["N", 0.1667, 0.1667, 0.3146], ["N", 0.3333, 0.5, 0.3146], ["N", 0.5, 0.8333, 0.3146], ["N", 0.5, 0.3333, 0.3146], ["N", 0.6667, 0.6667, 0.3146], ["N", 0.8333, 1.0, 0.3146], ["N", 0.6667, 0.1667, 0.3146], ["N", 0.8333, 0.5, 0.3146], ["N", 0.0, 0.8333, 0.3146], ["N", 1.0, 0.3333, 0.3146], ["H", 0.3333, 1.0, 0.2957], ["H", 0.1667, 0.1667, 0.2957], ["H", 0.3333, 0.5, 0.2957], ["H", 0.5, 0.8333, 0.2957], ["H", 0.6667, 0.6667, 0.2957], ["H", 0.6667, 0.1667, 0.2957], ["H", 0.8333, 0.5, 0.2957], ["H", 0.0, 0.8333, 0.2957], ["H", 1.0, 0.3333, 0.2957], ["Ga", 0.9888, 0.4913, 0.9955], ["Ga", 0.163, 0.8306, 0.0053], ["Ga", 0.0034, 0.0094, 0.9969], ["Ga", 0.1776, 0.3413, 0.9984], ["Ga", 0.3269, 0.669, 0.9985], ["Ga", 0.3293, 0.1605, 0.9988], ["Ga", 0.5107, 0.493, 0.9975], ["Ga", 0.6673, 0.8327, 0.9976], ["Ga", 0.5023, 0.9957, 0.0098], ["Ga", 0.6596, 0.3173, 0.9983], ["Ga", 0.8354, 0.6683, 0.9974], ["Ga", 0.8381, 0.166, 0.0093], ["N", 0.1556, 0.6588, 0.0112], ["N", 0.3338, 0.995, 0.0131], ["N", 0.1675, 0.1697, 0.0114], ["N", 0.3441, 0.5082, 0.0106], ["N", 0.5, 0.8279, 0.0123], ["N", 0.4974, 0.3229, 0.0114], ["N", 0.6702, 0.6682, 0.0108], ["N", 0.8326, 0.9955, 0.0121], ["N", 0.6688, 0.163, 0.0146], ["N", 0.8261, 0.4934, 0.0099], ["N", 0.0009, 0.8403, 0.0109], ["N", 0.0045, 0.3362, 0.0114], ["Ga", 0.1652, 0.6637, 0.0479], ["Ga", 0.3315, 0.0009, 0.0498], ["Ga", 0.1662, 0.1673, 0.0472], ["Ga", 0.3361, 0.501, 0.0468], ["Ga", 0.5003, 0.8285, 0.0488], ["Ga", 0.4997, 0.3329, 0.0473], ["Ga", 0.6668, 0.6657, 0.0468], ["Ga", 0.8331, 0.9957, 0.0486], ["Ga", 0.6675, 0.1695, 0.0507], ["Ga", 0.8328, 0.4997, 0.0464], ["Ga", 0.9975, 0.8339, 0.0478], ["Ga", 0.005, 0.338, 0.0483], ["N", 0.0, 0.5, 0.0598], ["N", 0.1667, 0.8333, 0.0598], ["N", 0.0, 0.0, 0.0598], ["N", 0.1667, 0.3333, 0.0598], ["N", 0.3333, 0.6667, 0.0598], ["N", 0.3333, 0.1667, 0.0598], ["N", 0.5, 0.5, 0.0598], ["N", 0.6667, 0.8333, 0.0598], ["N", 0.5, 0.0, 0.0598], ["N", 0.6667, 0.3333, 0.0598], ["N", 0.8333, 0.6667, 0.0598], ["N", 0.8333, 0.1667, 0.0598], ["Ga", 0.0, 0.5, 0.096], ["Ga", 0.1667, 0.8333, 0.096], ["Ga", 0.0, 0.0, 0.096], ["Ga", 0.1667, 0.3333, 0.096], ["Ga", 0.3333, 0.6667, 0.096], ["Ga", 0.3333, 0.1667, 0.096], ["Ga", 0.5, 0.5, 0.096], ["Ga", 0.6667, 0.8333, 0.096], ["Ga", 0.5, 0.0, 0.096], ["Ga", 0.6667, 0.3333, 0.096], ["Ga", 0.8333, 0.6667, 0.096], ["Ga", 0.8333, 0.1667, 0.096], ["N", 0.1667, 0.6667, 0.1078], ["N", 0.3333, 1.0, 0.1078], ["N", 0.1667, 0.1667, 0.1078], ["N", 0.3333, 0.5, 0.1078], ["N", 0.5, 0.8333, 0.1078], ["N", 0.5, 0.3333, 0.1078], ["N", 0.6667, 0.6667, 0.1078], ["N", 0.8333, 1.0, 0.1078], ["N", 0.6667, 0.1667, 0.1078], ["N", 0.8333, 0.5, 0.1078], ["N", 0.0, 0.8333, 0.1078], ["N", 1.0, 0.3333, 0.1078], ["Ga", 0.1667, 0.6667, 0.1439], ["Ga", 0.3333, 1.0, 0.1439], ["Ga", 0.1667, 0.1667, 0.1439], ["Ga", 0.3333, 0.5, 0.1439], ["Ga", 0.5, 0.8333, 0.1439], ["Ga", 0.5, 0.3333, 0.1439], ["Ga", 0.6667, 0.6667, 0.1439], ["Ga", 0.8333, 1.0, 0.1439], ["Ga", 0.6667, 0.1667, 0.1439], ["Ga", 0.8333, 0.5, 0.1439], ["Ga", 0.0, 0.8333, 0.1439], ["Ga", 1.0, 0.3333, 0.1439], ["N", 0.0, 0.5, 0.1558], ["N", 0.1667, 0.8333, 0.1558], ["N", 0.0, 0.0, 0.1558], ["N", 0.1667, 0.3333, 0.1558], ["N", 0.3333, 0.6667, 0.1558], ["N", 0.3333, 0.1667, 0.1558], ["N", 0.5, 0.5, 0.1558], ["N", 0.6667, 0.8333, 0.1558], ["N", 0.5, 0.0, 0.1558], ["N", 0.6667, 0.3333, 0.1558], ["N", 0.8333, 0.6667, 0.1558], ["N", 0.8333, 0.1667, 0.1558], ["Ga", 0.0, 0.5, 0.1919], ["Ga", 0.1667, 0.8333, 0.1919], ["Ga", 0.0, 0.0, 0.1919], ["Ga", 0.1667, 0.3333, 0.1919], ["Ga", 0.3333, 0.6667, 0.1919], ["Ga", 0.3333, 0.1667, 0.1919], ["Ga", 0.5, 0.5, 0.1919], ["Ga", 0.6667, 0.8333, 0.1919], ["Ga", 0.5, 0.0, 0.1919], ["Ga", 0.6667, 0.3333, 0.1919], ["Ga", 0.8333, 0.6667, 0.1919], ["Ga", 0.8333, 0.1667, 0.1919], ["N", 0.1667, 0.6667, 0.2037], ["N", 0.3333, 1.0, 0.2037], ["N", 0.1667, 0.1667, 0.2037], ["N", 0.3333, 0.5, 0.2037], ["N", 0.5, 0.8333, 0.2037], ["N", 0.5, 0.3333, 0.2037], ["N", 0.6667, 0.6667, 0.2037], ["N", 0.8333, 1.0, 0.2037], ["N", 0.6667, 0.1667, 0.2037], ["N", 0.8333, 0.5, 0.2037], ["N", 0.0, 0.8333, 0.2037], ["N", 1.0, 0.3333, 0.2037], ["H", 0.3333, 1.0, 0.2226], ["H", 0.1667, 0.1667, 0.2226], ["H", 0.3333, 0.5, 0.2226], ["H", 0.5, 0.8333, 0.2226], ["H", 0.6667, 0.6667, 0.2226], ["H", 0.6667, 0.1667, 0.2226], ["H", 0.8333, 0.5, 0.2226], ["H", 0.0, 0.8333, 0.2226], ["H", 1.0, 0.3333, 0.2226], ["O", 0.4989, 0.9906, 0.5553], ["Ca", 0.5085, 0.5711, 0.839], ["O", 0.9985, 0.7149, 0.5433], ["Ba", 0.4653, 0.7537, 0.5749], ["O", 0.9018, 0.0753, 0.6171], ["Ba", 0.2889, 0.9639, 0.5855], ["O", 0.3628, 0.9798, 0.8458], ["O", 0.8793, 0.6765, 0.713], ["O", 0.7123, 0.2021, 0.8486], ["O", 0.1579, 0.3339, 0.6721], ["O", 0.8395, 0.3334, 0.6075], ["O", 0.6991, 0.5867, 0.603], ["Ca", 0.4081, 0.8149, 0.6395], ["O", 0.6966, 0.5614, 0.8266], ["O", 0.5193, 0.3113, 0.7611], ["O", 0.3213, 0.7046, 0.9657], ["Ca", 0.6708, 0.9523, 0.6877], ["Ba", 0.9885, 0.2728, 0.7105], ["Ca", 0.1629, 0.5023, 0.9402], ["O", 0.1953, 0.0002, 0.6232], ["O", 0.8666, 0.6869, 0.9645], ["Ca", 0.6748, 0.1944, 0.5759], ["O", 0.1127, 0.5336, 0.7222], ["O", 0.5547, 0.35, 0.6604], ["Ca", 0.358, 0.9361, 0.6902], ["Ca", 0.9905, 0.5853, 0.6954], ["O", 0.704, 0.4454, 0.9082], ["Ca", 0.7257, 0.1165, 0.6295], ["Ba", 0.2074, 0.1147, 0.8333], ["O", 0.434, 0.4309, 0.8699], ["O", 0.7453, 0.6518, 0.77], ["O", 0.1373, 0.1756, 0.7938], ["O", 0.9046, 0.8842, 0.6648], ["Ca", 0.4033, 0.1462, 0.6421], ["Ca", 0.7017, 0.2802, 0.6773], ["Ba", 0.1455, 0.3887, 0.8168], ["O", 0.9629, 0.4524, 0.9625], ["O", 0.548, 0.488, 0.9643], ["O", 0.7106, 0.9126, 0.7903], ["Ca", 0.689, 0.5095, 0.7348], ["O", 0.2063, 0.7345, 0.6695], ["Ba", 0.9579, 0.0738, 0.5753], ["Ca", 0.7054, 0.4192, 0.6251], ["O", 0.6516, 0.8123, 0.8492], ["O", 0.2334, 0.0381, 0.6806], ["O", 0.9516, 0.5398, 0.861], ["Ca", 0.4751, 0.3382, 0.5756], ["Ca", 0.8402, 0.8414, 0.9431], ["O", 0.0668, 0.2041, 0.8571], ["Ba", 0.6291, 0.1659, 0.748], ["Ca", 0.0074, 0.1161, 0.6536], ["Ba", 0.6904, 0.6151, 0.6775], ["Ca", 0.194, 0.188, 0.945], ["O", 0.5461, 0.7555, 0.6622], ["Ca", 0.4688, 0.6312, 0.9537], ["Ca", 0.0939, 0.8608, 0.6539], ["O", 0.2316, 0.673, 0.6035], ["O", 0.7385, 0.8399, 0.5543], ["Ba", 0.6178, 0.78, 0.7493], ["O", 0.3079, 0.2144, 0.9097], ["O", 0.2039, 0.3696, 0.9656], ["O", 0.0386, 0.3072, 0.9163], ["O", 0.6605, 0.8452, 0.9639], ["Ba", 0.8601, 0.3257, 0.8864], ["O", 0.8048, 0.8566, 0.902], ["O", 0.6504, 0.2481, 0.967], ["O", 0.8526, 0.2938, 0.7745], ["O", 0.1689, 0.5076, 0.539], ["O", 0.5014, 0.5275, 0.5533], ["Ba", 0.0655, 0.4643, 0.6418], ["O", 0.8294, 0.1594, 0.6681], ["Ba", 0.3391, 0.2934, 0.6955], ["Ca", 0.7951, 0.7879, 0.8109], ["O", 0.297, 0.1594, 0.5551], ["Ba", 0.7911, 0.633, 0.8739], ["Ba", 0.5849, 0.9767, 0.826], ["O", 0.5326, 0.553, 0.7155], ["Ba", 0.8207, 0.4099, 0.8208], ["O", 0.6781, 0.3792, 0.5539], ["Ba", 0.3455, 0.6249, 0.6996], ["Ba", 0.5601, 0.8148, 0.8946], ["Ba", 0.7278, 0.8086, 0.6264], ["Ba", 0.8488, 0.1753, 0.9465], ["Ca", 0.4889, 0.4298, 0.9106], ["O", 0.5748, 0.9112, 0.6098], ["O", 0.8095, 0.9901, 0.7235], ["Ca", 0.2996, 0.2846, 0.7654], ["O", 0.0874, 0.5766, 0.8044], ["Ca", 0.2099, 0.3241, 0.8887], ["O", 0.5914, 0.053, 0.9103], ["Ca", 0.8869, 0.9788, 0.8651], ["Ca", 0.7534, 0.4682, 0.9488], ["Ca", 0.7308, 0.6301, 0.5648], ["Ba", 0.0151, 0.5174, 0.5777], ["Ba", 0.922, 0.1069, 0.7696], ["O", 0.9761, 0.881, 0.8394], ["O", 0.5181, 0.0393, 0.6596], ["Ba", 0.1304, 0.7521, 0.8379], ["O", 0.8634, 0.2089, 0.553], ["O", 0.982, 0.0382, 0.9641], ["Ba", 0.9948, 0.5464, 0.761], ["O", 0.1613, 0.2077, 0.7325], ["O", 0.5184, 0.2129, 0.6036], ["O", 0.3907, 0.4688, 0.8023], ["O", 0.3855, 0.5692, 0.9167], ["O", 0.8706, 0.4896, 0.6597], ["Ba", 0.49, 0.1601, 0.8787], ["Ca", 0.5861, 0.4743, 0.7906], ["Ba", 0.0016, 0.9378, 0.7125], ["O", 0.2935, 0.0955, 0.9677], ["O", 0.7518, 0.3476, 0.7164], ["O", 0.49, 0.8911, 0.7157], ["Ba", 0.4479, 0.0169, 0.9476]]}, "structure_after_r2scan": {"lattice_angstrom": [[9.567, 5.524, 0.0], [-9.567, 5.524, 0.0], [0.0, 0.0, 54.13]], "sites_fractional": [["Ga", 0.016, 0.5043, 0.516], ["Ga", 0.1493, 0.8258, 0.5182], ["Ga", 0.9988, 0.0104, 0.5114], ["Ga", 0.1674, 0.3548, 0.5174], ["Ga", 0.3199, 0.6528, 0.5161], ["Ga", 0.3282, 0.1667, 0.5218], ["Ga", 0.5005, 0.5007, 0.5194], ["Ga", 0.6764, 0.8307, 0.5222], ["Ga", 0.4956, 0.9956, 0.5218], ["Ga", 0.6661, 0.3395, 0.5206], ["Ga", 0.8595, 0.6735, 0.5166], ["Ga", 0.8312, 0.174, 0.5207], ["N", 0.169, 0.6763, 0.5042], ["N", 0.325, 0.9956, 0.509], ["N", 0.167, 0.1797, 0.5078], ["N", 0.34, 0.5011, 0.5044], ["N", 0.4997, 0.825, 0.5096], ["N", 0.4962, 0.3311, 0.5075], ["N", 0.6797, 0.6657, 0.5081], ["N", 0.8279, 0.0043, 0.5071], ["N", 0.6609, 0.167, 0.5083], ["N", 0.8409, 0.498, 0.5066], ["N", 0.0029, 0.8481, 0.5035], ["N", 0.9948, 0.3301, 0.5048], ["Ga", 0.1672, 0.6682, 0.469], ["Ga", 0.3327, 0.9996, 0.472], ["Ga", 0.17, 0.1709, 0.4704], ["Ga", 0.3349, 0.5, 0.4693], ["Ga", 0.5006, 0.8329, 0.472], ["Ga", 0.4997, 0.333, 0.4715], ["Ga", 0.668, 0.6666, 0.4715], ["Ga", 0.8296, 0.0005, 0.4704], ["Ga", 0.6655, 0.1671, 0.4719], ["Ga", 0.833, 0.498, 0.4705], ["Ga", 0.0005, 0.8337, 0.4683], ["Ga", 0.9985, 0.3318, 0.4696], ["N", 0.0, 0.5, 0.4585], ["N", 0.1667, 0.8333, 0.4585], ["N", 0.0, 0.0, 0.4585], ["N", 0.1667, 0.3333, 0.4585], ["N", 0.3333, 0.6667, 0.4585], ["N", 0.3333, 0.1667, 0.4585], ["N", 0.5, 0.5, 0.4585], ["N", 0.6667, 0.8333, 0.4585], ["N", 0.5, 0.0, 0.4585], ["N", 0.6667, 0.3333, 0.4585], ["N", 0.8333, 0.6667, 0.4585], ["N", 0.8333, 0.1667, 0.4585], ["Ga", 0.0, 0.5, 0.4224], ["Ga", 0.1667, 0.8333, 0.4224], ["Ga", 0.0, 0.0, 0.4224], ["Ga", 0.1667, 0.3333, 0.4224], ["Ga", 0.3333, 0.6667, 0.4224], ["Ga", 0.3333, 0.1667, 0.4224], ["Ga", 0.5, 0.5, 0.4224], ["Ga", 0.6667, 0.8333, 0.4224], ["Ga", 0.5, 0.0, 0.4224], ["Ga", 0.6667, 0.3333, 0.4224], ["Ga", 0.8333, 0.6667, 0.4224], ["Ga", 0.8333, 0.1667, 0.4224], ["N", 0.1667, 0.6667, 0.4105], ["N", 0.3333, 1.0, 0.4105], ["N", 0.1667, 0.1667, 0.4105], ["N", 0.3333, 0.5, 0.4105], ["N", 0.5, 0.8333, 0.4105], ["N", 0.5, 0.3333, 0.4105], ["N", 0.6667, 0.6667, 0.4105], ["N", 0.8333, 1.0, 0.4105], ["N", 0.6667, 0.1667, 0.4105], ["N", 0.8333, 0.5, 0.4105], ["N", 0.0, 0.8333, 0.4105], ["N", 1.0, 0.3333, 0.4105], ["Ga", 0.1667, 0.6667, 0.3744], ["Ga", 0.3333, 1.0, 0.3744], ["Ga", 0.1667, 0.1667, 0.3744], ["Ga", 0.3333, 0.5, 0.3744], ["Ga", 0.5, 0.8333, 0.3744], ["Ga", 0.5, 0.3333, 0.3744], ["Ga", 0.6667, 0.6667, 0.3744], ["Ga", 0.8333, 1.0, 0.3744], ["Ga", 0.6667, 0.1667, 0.3744], ["Ga", 0.8333, 0.5, 0.3744], ["Ga", 0.0, 0.8333, 0.3744], ["Ga", 1.0, 0.3333, 0.3744], ["N", 0.0, 0.5, 0.3626], ["N", 0.1667, 0.8333, 0.3626], ["N", 0.0, 0.0, 0.3626], ["N", 0.1667, 0.3333, 0.3626], ["N", 0.3333, 0.6667, 0.3626], ["N", 0.3333, 0.1667, 0.3626], ["N", 0.5, 0.5, 0.3626], ["N", 0.6667, 0.8333, 0.3626], ["N", 0.5, 0.0, 0.3626], ["N", 0.6667, 0.3333, 0.3626], ["N", 0.8333, 0.6667, 0.3626], ["N", 0.8333, 0.1667, 0.3626], ["Ga", 0.0, 0.5, 0.3264], ["Ga", 0.1667, 0.8333, 0.3264], ["Ga", 0.0, 0.0, 0.3264], ["Ga", 0.1667, 0.3333, 0.3264], ["Ga", 0.3333, 0.6667, 0.3264], ["Ga", 0.3333, 0.1667, 0.3264], ["Ga", 0.5, 0.5, 0.3264], ["Ga", 0.6667, 0.8333, 0.3264], ["Ga", 0.5, 0.0, 0.3264], ["Ga", 0.6667, 0.3333, 0.3264], ["Ga", 0.8333, 0.6667, 0.3264], ["Ga", 0.8333, 0.1667, 0.3264], ["N", 0.1667, 0.6667, 0.3146], ["N", 0.3333, 1.0, 0.3146], ["N", 0.1667, 0.1667, 0.3146], ["N", 0.3333, 0.5, 0.3146], ["N", 0.5, 0.8333, 0.3146], ["N", 0.5, 0.3333, 0.3146], ["N", 0.6667, 0.6667, 0.3146], ["N", 0.8333, 1.0, 0.3146], ["N", 0.6667, 0.1667, 0.3146], ["N", 0.8333, 0.5, 0.3146], ["N", 0.0, 0.8333, 0.3146], ["N", 1.0, 0.3333, 0.3146], ["H", 0.3333, 1.0, 0.2957], ["H", 0.1667, 0.1667, 0.2957], ["H", 0.3333, 0.5, 0.2957], ["H", 0.5, 0.8333, 0.2957], ["H", 0.6667, 0.6667, 0.2957], ["H", 0.6667, 0.1667, 0.2957], ["H", 0.8333, 0.5, 0.2957], ["H", 0.0, 0.8333, 0.2957], ["H", 1.0, 0.3333, 0.2957], ["Ga", 0.9904, 0.4912, 0.9955], ["Ga", 0.1654, 0.8339, 0.0034], ["Ga", 0.0029, 0.0062, 0.9974], ["Ga", 0.1788, 0.3398, 0.9989], ["Ga", 0.3254, 0.6653, 0.9983], ["Ga", 0.3264, 0.1579, 0.9992], ["Ga", 0.5103, 0.492, 0.9975], ["Ga", 0.6675, 0.8308, 0.9975], ["Ga", 0.5029, 0.9966, 0.0068], ["Ga", 0.658, 0.3175, 0.9985], ["Ga", 0.8362, 0.6664, 0.9977], ["Ga", 0.84, 0.1668, 0.0083], ["N", 0.156, 0.6608, 0.0109], ["N", 0.3356, 0.9951, 0.0132], ["N", 0.1658, 0.1678, 0.012], ["N", 0.3449, 0.5071, 0.0111], ["N", 0.4996, 0.8283, 0.0116], ["N", 0.4955, 0.3216, 0.0115], ["N", 0.6709, 0.6669, 0.0109], ["N", 0.8318, 0.9952, 0.0122], ["N", 0.6697, 0.1624, 0.014], ["N", 0.8263, 0.4917, 0.0101], ["N", 0.0015, 0.8386, 0.0111], ["N", 0.0065, 0.3364, 0.0116], ["Ga", 0.1649, 0.6646, 0.0474], ["Ga", 0.3324, 0.0004, 0.0492], ["Ga", 0.166, 0.1671, 0.0473], ["Ga", 0.3364, 0.5012, 0.0468], ["Ga", 0.5001, 0.8298, 0.048], ["Ga", 0.4991, 0.3326, 0.0472], ["Ga", 0.6669, 0.6657, 0.0467], ["Ga", 0.833, 0.996, 0.0483], ["Ga", 0.6668, 0.1684, 0.0499], ["Ga", 0.8327, 0.4994, 0.0463], ["Ga", 0.9984, 0.8338, 0.0475], ["Ga", 0.0048, 0.3377, 0.0481], ["N", 0.0, 0.5, 0.0598], ["N", 0.1667, 0.8333, 0.0598], ["N", 0.0, 0.0, 0.0598], ["N", 0.1667, 0.3333, 0.0598], ["N", 0.3333, 0.6667, 0.0598], ["N", 0.3333, 0.1667, 0.0598], ["N", 0.5, 0.5, 0.0598], ["N", 0.6667, 0.8333, 0.0598], ["N", 0.5, 0.0, 0.0598], ["N", 0.6667, 0.3333, 0.0598], ["N", 0.8333, 0.6667, 0.0598], ["N", 0.8333, 0.1667, 0.0598], ["Ga", 0.0, 0.5, 0.096], ["Ga", 0.1667, 0.8333, 0.096], ["Ga", 0.0, 0.0, 0.096], ["Ga", 0.1667, 0.3333, 0.096], ["Ga", 0.3333, 0.6667, 0.096], ["Ga", 0.3333, 0.1667, 0.096], ["Ga", 0.5, 0.5, 0.096], ["Ga", 0.6667, 0.8333, 0.096], ["Ga", 0.5, 0.0, 0.096], ["Ga", 0.6667, 0.3333, 0.096], ["Ga", 0.8333, 0.6667, 0.096], ["Ga", 0.8333, 0.1667, 0.096], ["N", 0.1667, 0.6667, 0.1078], ["N", 0.3333, 1.0, 0.1078], ["N", 0.1667, 0.1667, 0.1078], ["N", 0.3333, 0.5, 0.1078], ["N", 0.5, 0.8333, 0.1078], ["N", 0.5, 0.3333, 0.1078], ["N", 0.6667, 0.6667, 0.1078], ["N", 0.8333, 1.0, 0.1078], ["N", 0.6667, 0.1667, 0.1078], ["N", 0.8333, 0.5, 0.1078], ["N", 0.0, 0.8333, 0.1078], ["N", 1.0, 0.3333, 0.1078], ["Ga", 0.1667, 0.6667, 0.1439], ["Ga", 0.3333, 1.0, 0.1439], ["Ga", 0.1667, 0.1667, 0.1439], ["Ga", 0.3333, 0.5, 0.1439], ["Ga", 0.5, 0.8333, 0.1439], ["Ga", 0.5, 0.3333, 0.1439], ["Ga", 0.6667, 0.6667, 0.1439], ["Ga", 0.8333, 1.0, 0.1439], ["Ga", 0.6667, 0.1667, 0.1439], ["Ga", 0.8333, 0.5, 0.1439], ["Ga", 0.0, 0.8333, 0.1439], ["Ga", 1.0, 0.3333, 0.1439], ["N", 0.0, 0.5, 0.1558], ["N", 0.1667, 0.8333, 0.1558], ["N", 0.0, 0.0, 0.1558], ["N", 0.1667, 0.3333, 0.1558], ["N", 0.3333, 0.6667, 0.1558], ["N", 0.3333, 0.1667, 0.1558], ["N", 0.5, 0.5, 0.1558], ["N", 0.6667, 0.8333, 0.1558], ["N", 0.5, 0.0, 0.1558], ["N", 0.6667, 0.3333, 0.1558], ["N", 0.8333, 0.6667, 0.1558], ["N", 0.8333, 0.1667, 0.1558], ["Ga", 0.0, 0.5, 0.1919], ["Ga", 0.1667, 0.8333, 0.1919], ["Ga", 0.0, 0.0, 0.1919], ["Ga", 0.1667, 0.3333, 0.1919], ["Ga", 0.3333, 0.6667, 0.1919], ["Ga", 0.3333, 0.1667, 0.1919], ["Ga", 0.5, 0.5, 0.1919], ["Ga", 0.6667, 0.8333, 0.1919], ["Ga", 0.5, 0.0, 0.1919], ["Ga", 0.6667, 0.3333, 0.1919], ["Ga", 0.8333, 0.6667, 0.1919], ["Ga", 0.8333, 0.1667, 0.1919], ["N", 0.1667, 0.6667, 0.2037], ["N", 0.3333, 1.0, 0.2037], ["N", 0.1667, 0.1667, 0.2037], ["N", 0.3333, 0.5, 0.2037], ["N", 0.5, 0.8333, 0.2037], ["N", 0.5, 0.3333, 0.2037], ["N", 0.6667, 0.6667, 0.2037], ["N", 0.8333, 1.0, 0.2037], ["N", 0.6667, 0.1667, 0.2037], ["N", 0.8333, 0.5, 0.2037], ["N", 0.0, 0.8333, 0.2037], ["N", 1.0, 0.3333, 0.2037], ["H", 0.3333, 1.0, 0.2226], ["H", 0.1667, 0.1667, 0.2226], ["H", 0.3333, 0.5, 0.2226], ["H", 0.5, 0.8333, 0.2226], ["H", 0.6667, 0.6667, 0.2226], ["H", 0.6667, 0.1667, 0.2226], ["H", 0.8333, 0.5, 0.2226], ["H", 0.0, 0.8333, 0.2226], ["H", 1.0, 0.3333, 0.2226], ["O", 0.4919, 0.9842, 0.555], ["Ca", 0.5063, 0.5558, 0.8448], ["O", 0.0002, 0.7116, 0.5432], ["Ba", 0.4381, 0.7354, 0.576], ["O", 0.8467, 0.0496, 0.6173], ["Ba", 0.2805, 0.9585, 0.585], ["O", 0.3514, 0.9883, 0.841], ["O", 0.826, 0.6641, 0.7148], ["O", 0.7016, 0.1833, 0.848], ["O", 0.1013, 0.3178, 0.6704], ["O", 0.8115, 0.3283, 0.6078], ["O", 0.6429, 0.5593, 0.6014], ["Ca", 0.3611, 0.7911, 0.6406], ["O", 0.6814, 0.5329, 0.8295], ["O", 0.4737, 0.293, 0.7613], ["O", 0.3102, 0.682, 0.9656], ["Ca", 0.6222, 0.9421, 0.6895], ["Ba", 0.9383, 0.2628, 0.7098], ["Ca", 0.1575, 0.4822, 0.9405], ["O", 0.1533, 0.9874, 0.6188], ["O", 0.8736, 0.6819, 0.9651], ["Ca", 0.6641, 0.1931, 0.5756], ["O", 0.0625, 0.5234, 0.7214], ["O", 0.5086, 0.3378, 0.6589], ["Ca", 0.311, 0.9322, 0.6885], ["Ca", 0.9416, 0.5795, 0.6956], ["O", 0.6964, 0.4288, 0.9093], ["Ca", 0.671, 0.0973, 0.6297], ["Ba", 0.1848, 0.1003, 0.8277], ["O", 0.4226, 0.3812, 0.8712], ["O", 0.7142, 0.6153, 0.7727], ["O", 0.1279, 0.206, 0.7905], ["O", 0.8609, 0.8668, 0.664], ["Ca", 0.3584, 0.1345, 0.6405], ["Ca", 0.6529, 0.2675, 0.6769], ["Ba", 0.1491, 0.4029, 0.8174], ["O", 0.9609, 0.4438, 0.9629], ["O", 0.5525, 0.4884, 0.9648], ["O", 0.7095, 0.8991, 0.7913], ["Ca", 0.6388, 0.4783, 0.7362], ["O", 0.1588, 0.7271, 0.669], ["Ba", 0.9395, 0.0572, 0.5786], ["Ca", 0.6709, 0.4094, 0.6256], ["O", 0.6452, 0.7986, 0.8516], ["O", 0.1902, 0.035, 0.6766], ["O", 0.9589, 0.5196, 0.8605], ["Ca", 0.4649, 0.3394, 0.5767], ["Ca", 0.8425, 0.8315, 0.9435], ["O", 0.0539, 0.178, 0.8579], ["Ba", 0.5778, 0.1416, 0.748], ["Ca", 0.951, 0.1004, 0.6539], ["Ba", 0.6415, 0.6008, 0.6801], ["Ca", 0.1733, 0.178, 0.9453], ["O", 0.5027, 0.741, 0.6651], ["Ca", 0.4681, 0.6274, 0.9534], ["Ca", 0.0517, 0.8535, 0.6512], ["O", 0.2054, 0.6522, 0.6043], ["O", 0.7302, 0.8349, 0.5545], ["Ba", 0.6091, 0.7598, 0.7521], ["O", 0.3196, 0.1918, 0.9144], ["O", 0.2145, 0.3657, 0.9665], ["O", 0.0483, 0.2749, 0.9186], ["O", 0.6622, 0.8384, 0.9638], ["Ba", 0.8696, 0.2893, 0.8839], ["O", 0.8088, 0.8345, 0.9021], ["O", 0.6391, 0.2461, 0.9673], ["O", 0.7997, 0.2786, 0.7741], ["O", 0.1699, 0.5089, 0.5396], ["O", 0.488, 0.5219, 0.5523], ["Ba", 0.0248, 0.4595, 0.6433], ["O", 0.7763, 0.1432, 0.668], ["Ba", 0.2907, 0.2911, 0.691], ["Ca", 0.7739, 0.7558, 0.8109], ["O", 0.2949, 0.1577, 0.5546], ["Ba", 0.8022, 0.6108, 0.8758], ["Ba", 0.5766, 0.957, 0.8257], ["O", 0.4763, 0.5265, 0.7193], ["Ba", 0.8114, 0.3944, 0.8201], ["O", 0.6715, 0.3794, 0.5538], ["Ba", 0.3077, 0.6291, 0.7049], ["Ba", 0.5721, 0.8175, 0.897], ["Ba", 0.6781, 0.7854, 0.6281], ["Ba", 0.8211, 0.1478, 0.9458], ["Ca", 0.4867, 0.4181, 0.9126], ["O", 0.5268, 0.8862, 0.6111], ["O", 0.7671, 0.9762, 0.724], ["Ca", 0.2706, 0.2897, 0.7584], ["O", 0.0665, 0.5681, 0.8016], ["Ca", 0.2039, 0.2822, 0.8889], ["O", 0.6387, 0.0665, 0.912], ["Ca", 0.8801, 0.95, 0.8642], ["Ca", 0.7623, 0.4644, 0.9489], ["Ca", 0.7129, 0.6239, 0.565], ["Ba", 0.9992, 0.5028, 0.578], ["Ba", 0.8955, 0.112, 0.7696], ["O", 0.9679, 0.8591, 0.8367], ["O", 0.4683, 0.0247, 0.6579], ["Ba", 0.1254, 0.7419, 0.8361], ["O", 0.8594, 0.2071, 0.5537], ["O", 0.9734, 0.0275, 0.965], ["Ba", 0.946, 0.5369, 0.7611], ["O", 0.1162, 0.1946, 0.7287], ["O", 0.4959, 0.1982, 0.6033], ["O", 0.3961, 0.4947, 0.8087], ["O", 0.3918, 0.5629, 0.9162], ["O", 0.8217, 0.4807, 0.6602], ["Ba", 0.492, 0.1785, 0.8717], ["Ca", 0.5497, 0.4417, 0.7941], ["Ba", 0.9617, 0.9303, 0.7109], ["O", 0.2719, 0.0781, 0.9693], ["O", 0.7021, 0.3295, 0.7158], ["O", 0.4408, 0.8945, 0.7155], ["Ba", 0.4404, 0.0738, 0.9384]]}, "definitions": "The barrier for holes is the channel's valence edge less the insulator's, and that for electrons is the insulator's conduction edge less the channel's. By our own rule, the glass's valence edge passes over one filled level for every 20 anions, which in oxides usually puts it 0.2 to 0.7 eV under the highest, and with nitrogen can put it further. Its conduction edge passes over up to as many empty levels that are spread over fewer than ten atoms.", "run_times": ["r²SCAN and HSE06 on the channel's crystal (4 atoms): 11 s on 16 vCPUs (Intel Xeon).", "melt, quench and vibrations of the glass with PET-MAD, 6 runs (100 atoms): 891 to 988 s each on 4 vCPUs (Intel Xeon).", "r²SCAN relaxation of the glass in the DFT code, 6 runs (100 atoms): 299 to 728 s each on 16 vCPUs (AMD EPYC, Intel Xeon).", "levels of the glass in the DFT code, once with HSE06 and twice with dielectric-dependent PBE0, 6 runs (100 atoms): 329 to 608 s each on 16 vCPUs (AMD EPYC, Intel Xeon).", "melt and quench of the insulator on the channel with PET-MAD, 10 runs (281 atoms): 590 to 2,289 s each on 16 vCPUs (AMD EPYC, Intel Xeon).", "r²SCAN relaxation of the stack in the DFT code, 10 runs (371 atoms): 544 to 1,800 s each on 16 vCPUs (AMD EPYC, Intel Xeon)."]}